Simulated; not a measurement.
{"formula": "Ag4SeF3", "space_group": "I4/mmm", "property": "plasma frequency and Fermi velocity", "method": {"name": "r²SCAN", "program": "The DFT code and BoltzTraP2 26.3.1", "known_error": "In our tests on 28 metals, its plasma frequencies missed the measured ones by 13% in the median and were mostly too high, most of all in the magnets Fe and FeSn, at 1.7 and 2.6 times the measured."}, "notes": ["BoltzTraP2 interpolated the bands from 153 irreducible k-points. The sums over the Fermi surface are at 300 K, without spin–orbit coupling. The plasma frequency is Drude's, unscreened. All electrons are taken to have one mean free path λ, which isn't calculated. Correlations that make electrons heavier are left out."], "structure": {"cell": {"a": 5.141, "c": 9.778}, "sites": [["Ag", "4c", 0, 0.5, 0], ["Ag", "4e", 0, 0, 0.2647], ["Se", "2a", 0, 0, 0], ["F", "2b", 0, 0, 0.5], ["F", "4d", 0, 0.5, 0.25]], "relaxed_in": "r²SCAN", "starting_structure": "a calculated one from the Alexandria database"}, "values": {"plasma_frequency_eV": 2.62, "rms_fermi_velocity_1e5_m_per_s": 2.89, "resistivity_times_mean_free_path_1e-16_ohm_m2": 22.2, "lowest_plasma_frequency_eV": 1.79, "highest_plasma_frequency_eV": 2.95, "resistivity_times_mean_free_path_along_best_axis_1e-16_ohm_m2": 17.8, "resistivity_times_mean_free_path_along_worst_axis_1e-16_ohm_m2": 44.2}, "ground_state": {"method": "r²SCAN", "program": "dft", "energy_above_hull_meV_per_atom": 32, "magnetic_order": "none"}, "notes_on_the_results": {"notes": ["The plasma frequency is 2.95 eV in the ab plane and 1.79 along c, with a root mean square of 2.62. On their own k-mesh, these sums have 0.51 states per eV and atom at the Fermi level.", "The resistivity times λ is 17.8 × 10⁻¹⁶ Ω m² in the ab plane and 44.2 along c, with a harmonic mean of 22.2."]}, "run_times": {"this_property": ["r²SCAN single point with band energies, 2 runs (8 atoms, 400 k-points): 11 s (bands at 66 k-points) and 14 s (bands at 153 k-points) on 4 vCPUs (AMD EPYC).", "r²SCAN single point with band energies (8 atoms, 400 k-points, bands at 320 k-points): 12 s on 16 vCPUs (AMD EPYC).", "BoltzTraP2, band interpolation and Boltzmann transport, 2 runs (8 atoms, 3 bands): 2 s (66 irreducible k-points) and 3 s (153 irreducible k-points) on 4 vCPUs (Intel Xeon).", "Together these used 5.2 vCPU-minutes."]}}